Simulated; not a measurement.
{"step": "Mo(N(CH3)2)* + H* → Mo* + HN(CH3)2*", "face": "tetragonal MoSi₂(112)", "about": "Part of a network of reactions for the thermal atomic layer deposition of MoSi2 on itself. The slab was cut from the crystal at rev-vdW-DF2's lattice (a = 3.215, c = 7.867 Å), and is 8.3 Å thick, with its lowest 57% of atoms held and Si outermost. In rev-vdW-DF2 it had the lowest surface energy of 19 endings of 9 low-index faces that aren't polar, each in its smallest cell, at chemical potentials midway between those of the film's equilibria with its two neighbouring solids. In rev-vdW-DF2's tests of this slab with Cl, CO and an adatom, a finer k-mesh than the energies' moved an energy of adsorption by up to 0.02 eV (1.8%), a wider cell (where the site was the same) by 0.03 eV (2.3%), and more held layers by 0.09 eV (7.4%), where the percentages are of those energies' mean size. Its outer atoms shift off their symmetric places, in patterns that lie within 0.02 eV a cell of one another. The film is taken to be this form of the crystal, though it may grow in another, or be amorphous.", "method": "Plane-wave PAW DFT in our DFT code. rev-vdW-DF2 made the structures and vibrations, from starts that learned potentials proposed, and r²SCAN+rVV10, optB88-vdW and RPBE are single points on those structures. optB88-vdW is close kin to rev-vdW-DF2, so their agreement shows little, and RPBE has no dispersion, so it binds large fragments too weakly. A star marks what is adsorbed. Each fragment is alone in its cell on a clean face, where a film that grows is crowded and rough. Energies are electronic, with no zero-point energy unless they say so. The slab is Mo24Si60, with its lowest 48 atoms held, in a cell of 1.24 nm² by 25 Å, with a dipole correction. Its k-mesh is 2×2 shifted for structures and 3×3 for energies, which are extrapolated from a Gaussian smearing of 0.2 eV. Each energy had a search for lower electronic states. rev-vdW-DF2's also tested for a magnet, and the other methods have spin only where it found one. Wavenumbers are with the slab held still, so by the reduced mass the stretch of a bond to one of its atoms is too low, by up to about half where that atom is much the lighter. Reactants and products are each at their lowest found, and apart, from runs that aren't among those timed here. Atoms count as bonded within 1.22 times the sum of their covalent radii plus 0.1 Å, and hollows of different stacking aren't told apart.", "search": "The learned potential PET-MAD began 18 scans and 40 guesses with the bonds half made, and refined the lowest, which it also tried at 24 other places. Another learned potential climbed from 32 copies of the lowest tops. DFT tried 2 of the lowest paths, and a lower one may exist. Moves between sites and conformers are taken to be faster than the step. One calculator jumped between all these structures, which is the likely cause of any warning on its trajectory's energy.", "known_errors": ["Against 15 barriers of small molecules on Ru, Rh, Ir and NiAl, derived from measurements (three are those of functionals that match molecular beams, one of them RPBE), the mean absolute error was 0.41 eV (46% of the mean size) in rev-vdW-DF2, 0.50 (55%) in r²SCAN+rVV10, 0.35 (39%) in optB88-vdW and 0.16 (18%) in RPBE. On average rev-vdW-DF2 put the 7 from the gas 0.56 eV (77%) too low, the 5 splittings on the surface 0.29 eV (31%) too low and the 3 recombinations 0.28 eV (22%) too high. In rev-vdW-DF2, 29 differences between them of over 0.2 eV (0.87 on average) were 58% off, and 86% had the right sign. So rev-vdW-DF2 missed our pass mark (0.2 eV and 25%, with differences under 50% off and 85% right in sign). RPBE met it. Trends between faces are barely tested. No measured case had a halogen, a precursor or a large ligand, or was on Mo or a silicide.", "In all 26 whole reactions that were checked against tabulated enthalpies (of metal halides, carbonyls and RuO₄), all four methods put the way from the gaseous precursor to the film too far uphill, by a mean 1.6 to 1.9 eV a molecule (47% to 57% of the mean size). Their spread doesn't show this error, and how it's shared among the steps is unknown.", "A random 162 steps were searched again on PET-MAD alone, about three times as hard and from another seed. In rev-vdW-DF2 its top was over 0.1 eV lower (about 14% of a typical barrier) in 24, and that much higher in 11. Only 10 of the lower ones were converged saddles that lead to the products, and those were at most 0.5 eV lower.", "As a test of the program alone, VASP made r²SCAN+rVV10 single points on the same structures for 1099 steps of smaller fragments without spin. Its barriers differed from our DFT code's by a mean 0.004 eV (0.6% of their mean size), and by at most 0.03."], "outcome": "The top is a saddle that was converged on DFT's forces, with a negative curvature along its mode. DFT relaxations from its two sides gave the structures before and after it. Those could stop at 0.05 eV/Å, so either may be a shelf and no true minimum. It's the highest point of a path of several stages, not all of which DFT followed.", "top_above_the_reactants_eV": {"rev-vdW-DF2": 1.49, "r²SCAN+rVV10": 1.63, "optB88-vdW": 1.5, "RPBE": 1.25, "range": "0.38 eV, 26% of their mean size (0.14 eV without RPBE)"}, "reaction_energy_eV": {"rev-vdW-DF2": 0.68, "r²SCAN+rVV10": 0.74, "optB88-vdW": 0.73, "RPBE": 0.59, "range": "0.15 eV, 22% of their mean size (0.06 eV without RPBE)", "signs": "agree"}, "rates": {"about": "By transition-state theory, at kT/h over the highest in free energy of the top and the two sides, with no tunnelling, diffusion or count of equivalent paths. Where two fragments meet, a constant is per site, and is to be multiplied by both coverages. The adsorbate's atoms vibrate harmonically on a rigid slab, with imaginary modes and those under 50 cm⁻¹ raised to that, which understates the entropy of what is loosely bound.", "°C": [200, 300, 400], "forward": {"rev-vdW-DF2_zero_point_change_to_the_top_eV": 0.11, "rev-vdW-DF2_prefactor_over_the_top_at_300_°C_per_s": "7.6e+13", "log10_rate_constant_per_s": {"rev-vdW-DF2": [-3.2, -0.2, 1.9], "r²SCAN+rVV10": [-4.7, -1.4, 0.8], "optB88-vdW": [-3.3, -0.3, 1.8], "RPBE": [-0.6, 2.0, 3.7], "range": [4.1, 3.4, 2.9], "range_without_RPBE": [1.5, 1.2, 1.1]}}, "backward": {"rev-vdW-DF2_zero_point_change_to_the_top_eV": -0.04, "rev-vdW-DF2_prefactor_over_the_top_at_300_°C_per_s": "1.8e+13", "log10_rate_constant_per_s": {"rev-vdW-DF2": [5.1, 6.6, 7.6], "r²SCAN+rVV10": [4.2, 5.8, 6.9], "optB88-vdW": [5.4, 6.8, 7.8], "RPBE": [6.7, 7.9, 8.8], "range": [2.5, 2.1, 1.9], "range_without_RPBE": [1.2, 1.0, 0.9]}}}, "in_rev-vdW-DF2": {"apart": {"Mo(N(CH3)2)*": "Mo to 2 Mo and 5 Si; N to 1 Si", "H*": "H to 1 Si", "Mo*": "Mo to 2 Mo and 5 Si", "HN(CH3)2*": "N to 1 Si"}, "along_the_path": {"before": {"eV_against_the_top_on_the_structures_mesh": -1.01, "parting_Mo1–N6_Å": 2.26, "forming_N6–H11_Å": 1.02, "bonded": "Mo to 2 Mo and 5 Si"}, "top": {"eV_against_the_top_on_the_structures_mesh": 0.0, "parting_Mo1–N6_Å": 3.14, "forming_N6–H11_Å": 1.03, "bonded": "Mo to 2 Mo and 5 Si"}, "after": {"eV_against_the_top_on_the_structures_mesh": -0.45, "parting_Mo1–N6_Å": 3.48, "forming_N6–H11_Å": 1.03, "bonded": "Mo to 2 Mo and 5 Si; N to 1 Si"}}, "at_the_top": {"bonds_to_the_slab_Å": {"Mo1–Si(s)": [2.45, 2.46, 2.47, 2.47, 2.52], "Mo1–Mo(s)": [3.13, 3.22]}, "own_bonds_Å": {"C2–N6": 1.47, "N6–C7": 1.47}, "bader_charge_e": 0.11, "bader_charges_e": {"Mo1": 0.05, "C2": 0.32, "N6": -1.0, "C7": 0.31}, "work_function_eV": {"clean": 4.58, "with_it": 3.62}, "d_band_centre_of_the_bonded_atoms_when_clean_eV": -0.28, "largest_move_of_a_slab_atom_Å": 0.36, "wavenumbers_cm-1": "128i 33 44 68 119 159 180 185 220 233 282 384 849 934 1001 1052 1119 1159 1220 1391 1412 1414 1424 1439 1456 1459 2886 2901 2972 2983 3018 3019 3311", "structure_Å": "Mo1 0.00 0.00 0.68; C2 1.58 -2.52 3.25; H3 2.38 -2.94 2.62; H4 1.52 -3.10 4.19; H5 1.85 -1.49 3.50; N6 0.32 -2.54 2.51; C7 -0.84 -2.09 3.29; H8 -1.75 -2.16 2.68; H9 -0.70 -1.04 3.60; H10 -0.98 -2.70 4.21; H11 0.12 -3.49 2.16; Si(s) 0.06 0.01 -1.78; Mo(s) -0.73 2.44 -1.14; Mo(s) 2.53 -0.78 -1.16; Si(s) -1.58 -1.57 -0.51; Si(s) 1.62 1.58 -0.32; Si(s) -2.25 0.82 0.15; Si(s) 0.82 -2.23 -0.01"}}, "run_times": ["a search for a fragment's poses with the learned potential PET-MAD (94 atoms): 685 s on 16 vCPUs (AMD EPYC).", "a search for a step's saddles with the learned potential PET-MAD (95 atoms): 2,869 s on 16 vCPUs (AMD EPYC).", "rev-vdW-DF2 search for a saddle and its ends in our DFT code, with the learned potential PET-MAD choosing the steps (95 atoms): 1,656 s on 16 vCPUs (AMD EPYC).", "rev-vdW-DF2 relaxation of a slab in our DFT code (84 atoms): 23 s on 16 vCPUs (AMD EPYC).", "rev-vdW-DF2 single point on a slab in our DFT code, with a search for lower electronic states, 3 runs (84 to 95 atoms): 16 to 376 s each on 16 vCPUs (AMD EPYC).", "r²SCAN+rVV10 single point on a slab in our DFT code, with a search for lower electronic states, 2 runs (84 to 95 atoms): 92 to 143 s each on 16 vCPUs (AMD EPYC).", "optB88-vdW single point on a slab in our DFT code, with a search for lower electronic states, 2 runs (84 to 95 atoms): 29 to 65 s each on 16 vCPUs (AMD EPYC).", "RPBE single point on a slab in our DFT code, with a search for lower electronic states, 2 runs (84 to 95 atoms): 41 to 42 s each on 16 vCPUs (AMD EPYC).", "searches for saddles and their ends with a learned potential, and not DFT (95 atoms): 23 s on one shared H100.", "rev-vdW-DF2 force constants of an adsorbate by finite differences in our DFT code, 2 runs (95 atoms): 583 to 626 s each on 16 vCPUs (AMD EPYC)."]}